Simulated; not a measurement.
{"formula": "Hf2TiRh5", "space_group": "Pbam", "property": "optical response and colour of a metal", "method": {"name": "r²SCAN", "program": "dft", "known_error": "In our tests on 21 metals, its reflectance near 633 nm missed the measured one by 4 percentage points in the median, but by 19 to 28 in copper, TiN and AuAl₂, and in an earlier test by 38 in VN."}, "notes": ["The spectrum is that of independent particles, without local fields or spin–orbit coupling. The free electrons' damping isn't calculated, but taken as 0.1 eV. The transitions between bands are smeared by 0.1 eV, and their lifetimes, which would smooth peaks and dips, are left out.", "A reflectance is a flat surface's at normal incidence, and the colour is that of its mirror reflection in daylight. They and ε are means over polarisations. The film is free-standing and has that mean ε, and the sunlight is AM1.5G. The sphere is far smaller than the wavelength, and a value for a range is a mean over photon energy. The dip is the lowest clear local minimum from 390 to 750 nm, and its place is only rough.", "The lowest plasmon is taken as the first energy at which ε₁ rises through zero with an ε₂ under 2, or under 5 if that zero is sharp. The strongest peak of energy loss can lie far higher. Over 8 eV ε₁ often grazes zero, so the plasmon can be many eV wide, and another zero could have counted. Its energy hasn't been tested against measurement."], "structure": {"cell": {"a": 5.524, "b": 10.741, "c": 4.173}, "sites": [["Hf", "4g", 0.1617, 0.3561, 0], ["Ti", "2b", 0, 0, 0.5], ["Rh", "2d", 0, 0.5, 0.5], ["Rh", "4g", 0.1788, 0.1038, 0], ["Rh", "4h", 0.0924, 0.7613, 0.5]], "relaxed_in": "r²SCAN", "starting_structure": "a guess, made by putting other elements into another crystal's structure, and relaxing or resizing it with learned potentials"}, "values": {"unscreened_plasma_energy_of_free_electrons_eV": 3.09, "least_unscreened_plasma_energy_over_polarisations_eV": 2.94, "polarisation_of_plasmon_and_onset": "none, as they are those of the mean ε", "lowest_plasmon_eV": 10.59, "interband_onset_eV": null, "reflectance_percent": {"450 nm": 48, "550 nm": 50, "633 nm": 53, "650 nm": 53}, "permittivity_at_633_nm": {"ε1": 5.1, "ε2": 23}, "dip_in_reflectance": {"wavelength_nm": 420, "reflectance_percent": 48}, "interband_ε2": {"0.5 eV": 52, "0.75 eV": 60, "1 eV": 39, "1.25 eV": 32, "1.5 eV": 27, "2 eV": 23, "3 eV": 19, "5 eV": 15}, "colour_CIELAB": {"L*": 77, "a*": 0, "b*": 2, "C*": 2}, "sunlight_absorbed_by_an_opaque_piece_percent": 44, "daylight_through_a_10_nm_film_percent": 21, "width_of_hyperbolic_range_eV": 0.0, "absorption_of_a_small_sphere_in_water_um2_per_um3": {"400 to 700 nm": 11, "700 to 1350 nm": 4.5}, "mean_interband_ε2_from_800_to_2500_nm": 42}, "ground_state": {"method": "r²SCAN", "program": "dft", "energy_above_hull_meV_per_atom": 0, "magnetic_order": "none"}, "notes_on_the_results": {"notes": ["The free electrons' plasma energy is 3.09 eV (3.2 along a, 2.9 along b and 3.1 along c). The mean ε₁ first rises through zero at 0.50 eV, but with an ε₂ of 59 that is too damped to count as a plasmon. The lowest zero that is sharp, or has little loss, is the plasmon at 10.59 eV.", "The mean ε₂ of the transitions between bands is already over 1 at 0.3 eV, the lowest energy that is looked at, so no onset is given. A clear window, in which it stays under 1 just above the plasmon, is looked for only where the plasmon lies under 5 eV.", "At 633 nm, depending on the polarisation, it reflects 55% along a, 51% along b and 53% along c, a contrast of 4 points.", "The absorption of a small sphere of it in water has no strong, clear peak between 0.5 and 5 eV, but rises to 35 μm² per μm³ by 5 eV. The sphere's plasmon needs ε₁ near −3.5 and a small ε₂.", "From 0.39 eV to 1.56 eV, ε₁ is negative for one polarisation and positive for another, and that is the widest of several such stretches. But to count as hyperbolic it has to be larger in size than ε₂ in both, and no such range is 0.05 eV wide. Within that stretch it comes nearest at 0.50 eV, where ε is 2.5 + 49i along a, 23 + 61i along b and −26 + 67i along c."]}, "run_times": {"this_property": ["r²SCAN single point with independent-particle optics (16 atoms, 240 k-points, 120-point k-mesh for the optics, 305 bands, k·p interpolation between the k-points): 7.1 min on 4 vCPUs (Intel Xeon)."]}}